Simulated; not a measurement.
{"title": "On bare CuO(111), AlCl₃ converts the oxide: one Cu atom leaves with Cl ligands, and the rest of the reagent stays", "sort": "conversion", "process": "A model of a step in thermal atomic layer etching. Materials and reagents are varied systematically, so this pair needn't be a known or workable etch.", "surface": "bare CuO(111). The reacting atom is one of the top Cu atoms, chosen for its low coordination. It starts with 3 O as neighbours.", "notation": "Each energy is that of its equation's right side less the left, so it's negative where energy is released. What isn't in square brackets is a gas.", "series": [{"series": "On oxides, AlCl₃ converts the oxide: a metal atom leaves with Cl ligands, and the rest of the reagent stays", "what_changes": "the surface", "here": "bare CuO(111)"}, {"series": "On bare CuO(111), a reagent converts the oxide: one Cu atom leaves with Cl ligands, and the rest of the reagent stays", "what_changes": "the reagent", "here": "AlCl₃"}, {"series": "On bare CuO(111), MCl₃ converts the oxide: one Cu atom leaves with Cl ligands, and the rest of the reagent stays", "what_changes": "the central atom M", "here": "Al"}], "method": {"slab": "The slab was cut from the crystal, at r²SCAN+rVV10's lattice, as a stoichiometric and nonpolar one whose ending the learned potential PET-MAD chose. Both its sides were relaxed in r²SCAN+rVV10 before its lowest atoms were held. Its ions start in high spin, in an antiferromagnetic order. The searches for lower electronic states keep that order, and no Hubbard U is used. For this record DFT relaxed all but the 32 held atoms of the slab's 128 (Cu₆₄O₆₄), in a periodic cell of 11.49 by 12.90 Å at 111° (1.39 nm²) that is 27.5 Å high.", "dft": "Plane-wave PAW DFT in our DFT code, with a cutoff of 570 eV (around which the plane waves fade out), a 2×2 mesh of k-points shifted from Γ by 0.5 and 0.5 of a step, Gaussian smearing of 0.02 eV and a dipole correction. Each gas is one molecule in a box, at the same cutoff. Structures were converged on r²SCAN+rVV10's own forces, to 0.03 eV/Å unless a doubt says otherwise, by our optimiser, in which a learned potential only chooses the next point. Each energy is then a single point with a search for lower electronic states, magnetic ones included. The values in HSE06-D3(BJ), rev-vdW-DF2 and RPBE are such single points on r²SCAN+rVV10's structures, and not those methods' own minima or saddles. RPBE has no dispersion term, so can put a state that dispersion binds, as it does a large adsorbed molecule, far too high.", "search": "Each changed surface was searched with the potential PET-MAD-S 1.6, learned from r²SCAN without spin, with D3(BJ) added, in 480 relaxations from random starts, short hot dynamics, ligands placed anew and hops of anions. The lowest forms were then annealed and ranked again by a second learned potential, for further starts. Only forms in which every ligand is whole and bonded to some metal atom or the new centre, and no other metal atom has moved by over 1.6 Å, were counted. Those counts include a deeper search, from new starts and with more moves of anions, for the surface with 1 Al in place of its Cu atom, and 1 Cl adsorbed. Molecules' shapes and spins were searched with the learned potential OrbMol-v2. DFT relaxed the lowest one or few of each, and its own lowest is given. A lower form may exist."}, "known_errors": ["This sort of step hasn't been checked against measurements on surfaces.", "A search with twice the effort and another seed led DFT to a form of one of the changed surfaces over 0.1 eV lower in 11 of 46 repeated cases (by up to 1.33 eV). Those repeats were made without any deeper search. On halides, slabs with 1.5 to 2.1 times the atoms changed 12 cases' energies by 0.076 eV on average (2.1% of their mean size), and by at most 0.22. VASP, on the same structures and where it found the same total moments, changed 26 cases' energies by 0.035 eV on average (1.3% of their mean size), and by at most 0.18. A finer k-mesh changed 24 cases' energies by 0.007 eV on average (0.2% of their mean size), and by at most 0.08.", "With two or more ligands on the atom, one search alone can miss a far lower form. ", "Molecules and crystals passed our check of the changes between like cases, against measured or tabulated enthalpies, which include the vibrations that these energies lack. r²SCAN+rVV10's mean errors, with their shares of the enthalpies' mean size, were 0.17 eV (5%) for 19 sublimations of halides, 0.10 eV (9%) for 13 gaseous dimers and adducts, 0.31 eV (33%) for 9 gas reactions that each exchange two to four F for Cl (half of it from InF₃ alone) and 0.33 eV (35%) for 4 reactions that form gaseous acetylacetonates. In the first two groups its values mostly lie above the enthalpies. On r²SCAN+rVV10's structures the four shares were 4, 8, 50 and 52% in HSE06-D3(BJ); 11, 10, 39 and 46% in rev-vdW-DF2; 43, 42, 41 and 53% in RPBE; 4, 5, 35 and 24% in ωB97M-V.", "Energies are electronic ones, extrapolated to no smearing, with no zero-point, thermal or entropy terms and no spin–orbit coupling. They hold for this slab and coverage, and the slab's size wasn't varied for this case.", "These are differences between minima. No barrier was calculated, nor any decomposition of the ligands, and each gas is the one written molecule, though some would condense or form larger ones.", "A conversion counts from the free reagent and the bare surface, so it includes the binding of all that stays. The merely adsorbed reagent may lie far lower, so a negative value doesn't show that the oxide is etched."], "doubts": ["r²SCAN+rVV10 makes CuO's cell 10% shorter along a and 14% longer along b than measured (Crystallography Open Database, 7212242), and the slab has that lattice."], "values": [{"quantity": "energy of the conversion", "definition": "[the starting surface] + AlCl₃ → [the surface with 1 Al in place of its Cu atom, and 1 Cl adsorbed] + CuCl₂", "eV": {"r²SCAN+rVV10": -0.89, "HSE06-D3(BJ)": -1.39, "rev-vdW-DF2": -0.39, "RPBE": -0.29}, "agreement": "The 3 methods with dispersion agree on the sign, and span 1.00 eV, or 112% of r²SCAN+rVV10's value. RPBE, without dispersion, has the same sign as r²SCAN+rVV10."}], "notes": ["In 1 of the slabs the program warned of a lower magnetic state than the order that is kept.", "In RPBE and rev-vdW-DF2 a slab has next to no gap where r²SCAN+rVV10 gives it one, so those values are less sure.", "rev-vdW-DF2's values are less sure, since the program warned of the starting surface, the surface with 1 Al in place of its Cu atom, and 1 Cl adsorbed and CuCl₂ (changed order, unconfirmed state, fractionally occupied shell).", "In rev-vdW-DF2 the atoms' moments differ much from r²SCAN+rVV10's in the starting surface and the surface with 1 Al in place of its Cu atom, and 1 Cl adsorbed.", "RPBE's values are less sure, since the program warned of the starting surface, the surface with 1 Al in place of its Cu atom, and 1 Cl adsorbed and CuCl₂ (changed order, lower energy magnetic state, unconfirmed state, changed orbitals).", "In RPBE the atoms' moments differ much from r²SCAN+rVV10's in the starting surface and the surface with 1 Al in place of its Cu atom, and 1 Cl adsorbed."], "states": {"about": "All of these are r²SCAN+rVV10's, unless a key names another method. An atom's number is its place in the cell, and a bonded neighbour is any atom within about 1.3 times the sum of the covalent radii. Atoms' moments are Hirshfeld's. A slab's gap and edges are those of the whole thin slab at its k-points, surface states and underside included, so they aren't the material's own. Those points omit Γ, so they can overstate even the slab's gap, and serve only to compare states. Where a molecule has no bound empty level, its LUMO is a state of its box. The dipole is the whole cell's, and is positive where its positive end is on top. Numbers differ from state to state. Positions are those of the reacting atom, its ligands and their bonded neighbours, or of the atoms around a vacancy, with the vacuum along +z.", "each": [{"state": "the starting surface", "formula": "Cu₆₄O₆₄", "bonded_neighbours_Å": {"Cu60": "O120 1.81, O112 1.90, O100 1.93"}, "bonds_that_tie_it_to_the_surface_Å": {"Cu60": [1.81, 1.9, 1.93]}, "bader_charges_e": {"Cu60": 0.99}, "moments_muB": {"cell": 0.0, "Cu60": 0.51, "sizes on the other Cu": "0.51 to 0.57"}, "gap_eV": {"r²SCAN+rVV10": 0.4, "HSE06-D3(BJ)": 2.13}, "band_edges_from_the_vacuum_eV": {"r²SCAN+rVV10": {"highest_filled": -5.41, "lowest_empty": -5.01}, "HSE06-D3(BJ)": {"highest_filled": -6.24, "lowest_empty": -4.11}}, "dipole_e_Å": 0.0, "positions_Å": "Cu60 -0.82 9.62 13.59; O100 -0.86 9.41 11.67; O112 -0.52 11.47 13.26; O120 -1.07 7.91 14.11"}, {"state": "AlCl₃", "formula": "AlCl₃", "bonded_neighbours_Å": {"Al1": "Cl3 2.07, Cl2 2.07, Cl4 2.07"}, "bader_charges_e": {"Al1": 2.44, "Cl4": -0.81}}, {"state": "the surface with 1 Al in place of its Cu atom, and 1 Cl adsorbed", "formula": "AlCu₆₃O₆₄Cl", "other_starts_relaxed_by_dft_lie_higher_by_eV": [0.12, 0.36, 0.39], "bonded_neighbours_Å": {"Al128": "O119 1.76, O118 1.80, O99 1.81, O111 1.83"}, "bonds_that_tie_it_to_the_surface_Å": {"Al128": [1.76, 1.8, 1.81, 1.83]}, "ligands'_bonds_to_metal_atoms_Å": ["Cl: Cl129–Cu36 2.30, Cl129–Cu61 2.29"], "bader_charges_e": {"Al128": 2.55, "Cl129": -0.54}, "moments_muB": {"cell": -1.0, "Al128": -0.01, "sizes on the other Cu": "0.49 to 0.58"}, "gap_eV": {"r²SCAN+rVV10": 0.31, "HSE06-D3(BJ)": 1.91}, "band_edges_from_the_vacuum_eV": {"r²SCAN+rVV10": {"highest_filled": -5.58, "lowest_empty": -5.28}, "HSE06-D3(BJ)": {"highest_filled": -6.45, "lowest_empty": -4.54}}, "dipole_e_Å": -0.17, "positions_Å": "Cu36 4.78 9.69 13.67; Cu61 2.26 9.80 13.62; O99 -0.72 9.36 11.69; O111 -0.46 11.22 13.43; O118 0.97 8.44 13.92; O119 -1.53 8.07 14.01; Al128 -0.50 9.40 13.49; Cl129 3.49 10.19 15.50"}, {"state": "CuCl₂", "formula": "CuCl₂", "bonded_neighbours_Å": {"Cu1": "Cl2 2.03, Cl3 2.03"}, "bader_charges_e": {"Cu1": 0.87, "Cl2": -0.43, "Cl3": -0.43}, "moments_muB": {"molecule": 1.0, "Cu1": 0.49, "Cl2": 0.26, "Cl3": 0.26}, "homo_lumo_gap_eV": {"r²SCAN+rVV10": 0.42, "HSE06-D3(BJ)": 2.12}, "positions_Å": "Cu1 8.01 8.00 8.50; Cl2 8.11 8.08 6.47; Cl3 7.90 7.93 10.53"}]}, "run_times": ["r²SCAN+rVV10 relaxation in our DFT code, with the learned potential PET-MAD choosing the steps, 5 runs (128 to 129 atoms): 198 to 579 s each on 32 vCPUs (AMD EPYC, Intel Xeon).", "r²SCAN+rVV10 single point in our DFT code, with a search for lower electronic states, 5 runs (128 to 129 atoms): 433 to 950 s each on 32 vCPUs (AMD EPYC, Intel Xeon).", "search for low forms with the learned potential PET-MAD and D3(BJ), 4 runs (129 atoms): 1,378 to 3,479 s each on 16 vCPUs (AMD EPYC, Intel Xeon).", "search for low forms with the learned potential PET-MAD and D3(BJ) (128 atoms): 2,122 s on 32 vCPUs (AMD EPYC).", "rev-vdW-DF2 single point in our DFT code, with a search for lower electronic states, 2 runs (128 to 129 atoms): 1,757 to 4,811 s each on 32 vCPUs (AMD EPYC, Intel Xeon).", "RPBE single point in our DFT code, with a search for lower electronic states, 2 runs (128 to 129 atoms): 2,203 to 2,452 s each on 32 vCPUs (AMD EPYC, Intel Xeon).", "HSE06-D3(BJ) single point in our DFT code, with a search for lower electronic states (128 atoms): 51 s on one H100.", "search for a molecule's low forms with the learned potential OrbMol-v2, 2 runs (3 to 4 atoms): 10 to 11 s each on 8 vCPUs (AMD EPYC).", "r²SCAN+rVV10 relaxation of a molecule in our DFT code, with the learned potential OrbMol-v2 choosing the steps, 2 runs (3 to 4 atoms): 15 to 60 s each on 16 vCPUs (AMD EPYC).", "r²SCAN+rVV10 single point of a molecule in our DFT code, with a search for lower electronic states, 2 runs (3 to 4 atoms): 30 to 78 s each on 8 vCPUs (AMD EPYC).", "rev-vdW-DF2 single point of a molecule in our DFT code, with a search for lower electronic states, 2 runs (3 to 4 atoms): 22 to 66 s each on 8 vCPUs (AMD EPYC).", "RPBE single point of a molecule in our DFT code, with a search for lower electronic states, 2 runs (3 to 4 atoms): 10 to 74 s each on 8 vCPUs (AMD EPYC).", "HSE06-D3(BJ) single point of a molecule in our DFT code, with a search for lower electronic states (4 atoms): 23 s on 8 vCPUs (AMD EPYC).", "ωB97M-V single point of a molecule in our DFT code, with a search for lower electronic states (4 atoms): 54 s on 8 vCPUs (AMD EPYC).", "anneals by molecular dynamics, and relaxations with a learned potential, and not DFT (129 atoms): 108 s on one shared H100.", "HSE06-D3(BJ) single point in our DFT code, with a search for lower electronic states (129 atoms): 53 s on one H200.", "HSE06-D3(BJ) single point of a molecule in our DFT code, with a search for lower electronic states (3 atoms): 17 s on one H200.", "ωB97M-V single point of a molecule in our DFT code, with a search for lower electronic states (3 atoms): 19 s on one H200."]}